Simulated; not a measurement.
{"formula": "BaFe2Se3", "space_group": "Pmc2_1", "property": "the elastic constants, and the bulk, shear and Young's moduli, in HSE06", "method": {"name": "small strains in HSE06, starting from the crystal as relaxed in HSE06", "program": "dft", "run_in": "HSE06", "as_run": ["The DFT code strained the relaxed crystal in HSE06. Its stresses aren't corrected for its coarse k-mesh, since we make no such correction for a magnetic insulator."], "in_general": "The crystal is relaxed in HSE06, with D3 dispersion if its ground state is in HSE06+D3 or has layers, chains or molecules, and strained slightly along each independent direction, in its magnetic order. Each cell's atoms are relaxed on a coarse k-mesh, and r²SCAN's change of stress on a fine one corrects for that, except in magnetic, correlated or nearly gapless insulators. The moduli are Hill's means at 0 K. The DFT code relaxes the crystal and each strained cell's atoms, and gives the stresses. Our own scripts combine them and fit the constants."}, "notes": ["The DFT code strained the relaxed crystal in HSE06. Its stresses aren't corrected for its coarse k-mesh, since we make no such correction for a magnetic insulator."], "caution": "Some of these results are doubtful; see the notes after them.", "values": {"bulk_modulus_in_HSE06_in_GPa": null, "shear_modulus_in_HSE06_in_GPa": null, "Young's_modulus_in_HSE06_in_GPa": null}, "structure": {"cell": {"a": 5.435, "b": 9.262, "c": 12.42}, "sites": [["Ba", "2a", 0, 0.2216, 0], ["Ba", "2b", 0.5, 0.268, 0.3621], ["Fe", "4c", 0.2659, 0.1139, 0.6764], ["Fe", "4c", 0.2671, 0.3996, 0.6997], ["Se", "2a", 0, 0.0635, 0.2673], ["Se", "2a", 0, 0.276, 0.569], ["Se", "2a", 0, 0.4886, 0.3352], ["Se", "2b", 0.5, 0.0036, 0.0366], ["Se", "2b", 0.5, 0.2357, 0.825], ["Se", "2b", 0.5, 0.4157, 0.1062]], "relaxed_in": "HSE06", "starting_structure": "a measured one from the Crystallography Open Database"}, "notes_on_the_results": {"notes": ["Stiffness: a strain of about 1% moves atoms by up to 0.24 Å, too far for the stresses to be taken as linear in it, so there are no reliable elastic constants. The crystal is very soft along that motion, or unstable. Atoms of the site Fe1 move furthest, one of them roughly along b, under the strain ε₂ = +1%, ε₅ = +1.5% (x along a and y in the plane of a and b).", "A linear fit to the stresses all the same gives, in GPa, C₁₁ = 75.5, C₁₂ = 26.9, C₁₃ = 22.8, C₂₂ = 39.7, C₂₃ = 16.2, C₃₃ = 35.6, C₄₄ = 16.8, C₅₅ = 10.7, C₆₆ = 15.2 (atoms relaxed under strains of about 1%, x along a and y in the plane of a and b). Hill's mean of those gives a bulk modulus of 29.1 GPa and a shear modulus of 13.7 GPa. These numbers may be far off, and don't count as results."]}, "run_times": {"this_calculation": ["HSE06 relaxation in a fixed cell for the elastic constants, 7 runs (48 atoms, 3 k-points, spin-polarised): from 2.5 min (6 steps) to 10 min (8 steps) on 32 vCPUs, summing to 32 min."]}}